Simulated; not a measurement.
{"series": "Capture at the levels of Bi_Hf in hafnon, HfSiO₄", "what_changes": "the charge", "about": "These values are gathered from the members' own records, and the series may have further members that aren't given here. A pair of members is compared in the methods that have both. The methods disagree on it if two put it in opposite orders, each by more than any stated margin, and it's otherwise too close to tell if one is within that margin. Signs are counted likewise. A percentage is null where the mean size is within the margin. Agreement between methods doesn't show that they're right.", "quantities": [{"quantity": "the level above the valence band, in eV", "methods_and_checks": ["DFT, in supercells of 120 to 224 sites, with the screened hybrid HSE06, r²SCAN with 1/ε∞ of exact exchange (DD-r²SCAN), the middle-range hybrid HISS and plain r²SCAN. Each has its own band edges and its own curves, along the line between the two charges' minima. A small v is a vacancy. HSE06's levels passed their lab check, missing 55 measured ones, mostly in Si, Ge and GaN, by 0.13 eV on average (10% of the gap), while HISS's and r²SCAN's failed it. HSE06's differences within a host missed by 0.14 eV, nearly their own mean size, its only three in oxides were about 0.4 eV too shallow, and no gate oxide or silicon nitride was checked."], "members": [{"member": "(+1/0)", "HSE06": 1.87, "DD-r²SCAN": 2.55, "HISS": 2.45, "r²SCAN": 1.12}, {"member": "(0/-1)", "HSE06": 2.06, "DD-r²SCAN": 2.71, "HISS": 2.55, "r²SCAN": 1.41}], "agreement": {"margin": 0.03, "all methods": {"on_each_member's_sign": {"agree": 2, "disagree": 0}, "on_each_pair's_order": {"disagree": 0}}, "DD-r²SCAN against HSE06": {"on_each_member's_sign": {"agree": 2, "disagree": 0}, "on_each_pair's_order": {"disagree": 0}, "mean_difference": 0.665, "mean_absolute_difference_as_percent_of_the_mean_size": 33.8, "mean_absolute_difference_in_changes_between_members_as_percent_of_their_mean_size": 15.8}, "HISS against HSE06": {"on_each_member's_sign": {"agree": 2, "disagree": 0}, "on_each_pair's_order": {"disagree": 0}, "mean_difference": 0.535, "mean_absolute_difference_as_percent_of_the_mean_size": 27.2, "mean_absolute_difference_in_changes_between_members_as_percent_of_their_mean_size": 47.4}, "r²SCAN against HSE06": {"on_each_member's_sign": {"agree": 2, "disagree": 0}, "on_each_pair's_order": {"disagree": 0}, "mean_difference": -0.7, "mean_absolute_difference_as_percent_of_the_mean_size": 35.6, "mean_absolute_difference_in_changes_between_members_as_percent_of_their_mean_size": 52.6}}}, {"quantity": "the mean of the two charges' relaxation energies, in eV", "methods_and_checks": ["DFT, in supercells of 120 to 224 sites, with the screened hybrid HSE06, r²SCAN with 1/ε∞ of exact exchange (DD-r²SCAN), the middle-range hybrid HISS and plain r²SCAN. Each has its own band edges and its own curves, along the line between the two charges' minima. A small v is a vacancy. These missed their lab check: 20 in HSE06, mostly in GaN, were too large by 0.17 eV on average (53% of their mean), as an offset and not a factor, though changes within a host were good to 28%."], "members": [{"member": "(+1/0)", "HSE06": 1.05, "DD-r²SCAN": 1.14, "HISS": 1.2, "r²SCAN": 0.92}, {"member": "(0/-1)", "HSE06": 0.94, "DD-r²SCAN": 1.01, "HISS": 1.06, "r²SCAN": 0.84}], "agreement": {"margin": 0.03, "all methods": {"on_each_member's_sign": {"agree": 2, "disagree": 0}, "on_each_pair's_order": {"disagree": 0}}, "DD-r²SCAN against HSE06": {"on_each_member's_sign": {"agree": 2, "disagree": 0}, "on_each_pair's_order": {"disagree": 0}, "mean_difference": 0.08, "mean_absolute_difference_as_percent_of_the_mean_size": 8.0, "mean_absolute_difference_in_changes_between_members_as_percent_of_their_mean_size": 18.2}, "HISS against HSE06": {"on_each_member's_sign": {"agree": 2, "disagree": 0}, "on_each_pair's_order": {"disagree": 0}, "mean_difference": 0.135, "mean_absolute_difference_as_percent_of_the_mean_size": 13.6, "mean_absolute_difference_in_changes_between_members_as_percent_of_their_mean_size": 27.3}, "r²SCAN against HSE06": {"on_each_member's_sign": {"agree": 2, "disagree": 0}, "on_each_pair's_order": {"disagree": 0}, "mean_difference": -0.115, "mean_absolute_difference_as_percent_of_the_mean_size": 11.6, "mean_absolute_difference_in_changes_between_members_as_percent_of_their_mean_size": 27.3}}}, {"quantity": "the classical barrier to capturing a hole, in eV, where the level is in the gap and the curves give one under 2.5", "methods_and_checks": ["DFT, in supercells of 120 to 224 sites, with the screened hybrid HSE06, r²SCAN with 1/ε∞ of exact exchange (DD-r²SCAN), the middle-range hybrid HISS and plain r²SCAN. Each has its own band edges and its own curves, along the line between the two charges' minima. A small v is a vacancy. These missed their lab check: half of 16 in HSE06 were 0.12 to 2.3 eV where the measured activation energy is under 0.09, so a high one doesn't show that the real capture is slow."], "members": [{"member": "(+1/0)", "r²SCAN": 0.02}, {"member": "(0/-1)"}]}]}